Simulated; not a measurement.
{"formula": "C5H9ClN6O2", "space_group": "P2_1", "property": "electric field gradients and quadrupole couplings", "method": {"name": "r²SCAN+rVV10", "program": "dft", "known_error": "In our tests on 74 crystals, 83 quadrupole couplings of various elements lay typically 10% from the measured ones, and within 25% four times in five, though small ones can be far off."}, "notes": ["The gradients are for atoms at rest. Vzz is the tensor's principal value of largest size. A coupling is the size of eQVzz/h, for the isotope's tabulated quadrupole moment Q (Stone, IAEA, INDC(NDS)-0833, 2021). A site's number counts its element's sites in the structure's order.", "Our tests had no ²H, and no ¹⁴N in a molecule. Where water or a CH₃, NH₃ or NH₄ group turns, a measured coupling is an average, and can be far smaller.", "The remaining notes are on the crystal's structure and ground state.", "In a crystal of molecules, the gap in r²SCAN+rVV10 was typically 35 to 45% narrower than by G₀W₀ in our tests."], "caution": "Some of these results are doubtful; see the notes after them.", "structure": {"cell": {"a": 5.772, "b": 11.141, "c": 7.783, "beta": 113.3}, "sites": [["C", "2a", 0.0448, 0, 0.4393], ["C", "2a", 0.105, 0.1864, 0.7864], ["C", "2a", 0.201, 0.1082, 0.5095], ["C", "2a", 0.2256, 0.1899, 0.6561], ["C", "2a", 0.3086, 0.5111, 0.0974], ["H", "2a", 0.0691, 0.9666, 0.3158], ["H", "2a", 0.0986, 0.93, 0.5464], ["H", "2a", 0.1492, 0.2584, 0.8897], ["H", "2a", 0.1534, 0.5211, 0.5962], ["H", "2a", 0.1276, 0.6718, 0.0042], ["H", "2a", 0.2144, 0.4032, 0.2668], ["H", "2a", 0.4101, 0.5966, 0.907], ["H", "2a", 0.4714, 0.3548, 0.2155], ["H", "2a", 0.4475, 0.9558, 0.0148], ["O", "2a", 0.3976, 0.1178, 0.2968], ["O", "2a", 0.4726, 0.2583, 0.5327], ["N", "2a", 0.0424, 0.5985, 0.2205], ["N", "2a", 0.1453, 0.5993, 0.0928], ["N", "2a", 0.3498, 0.1483, 0.43], ["N", "2a", 0.3436, 0.419, 0.2116], ["N", "2a", 0.3856, 0.2769, 0.6673], ["N", "2a", 0.4302, 0.5214, 0.985], ["Cl", "2a", 0.1888, 0.7932, 0.8293]], "relaxed_in": "r²SCAN+rVV10", "starting_structure": "a measured one from the Crystallography Open Database"}, "values": {"sites": {"C1": {"Vzz_1e21_V_per_m2": 1.79, "asymmetry": 0.13}, "C2": {"Vzz_1e21_V_per_m2": 1.69, "asymmetry": 0.41}, "C3": {"Vzz_1e21_V_per_m2": -1.99, "asymmetry": 0.61}, "C4": {"Vzz_1e21_V_per_m2": 1.6, "asymmetry": 0.9}, "C5": {"Vzz_1e21_V_per_m2": 2.38, "asymmetry": 0.34}, "H1": {"Vzz_1e21_V_per_m2": 2.8, "asymmetry": 0.05, "isotope": "2H", "quadrupole_coupling_size_MHz": 0.194, "highest_NQR_line_MHz": 0.148}, "H2": {"Vzz_1e21_V_per_m2": 2.65, "asymmetry": 0.04, "isotope": "2H", "quadrupole_coupling_size_MHz": 0.183, "highest_NQR_line_MHz": 0.139}, "H3": {"Vzz_1e21_V_per_m2": 2.67, "asymmetry": 0.09, "isotope": "2H", "quadrupole_coupling_size_MHz": 0.184, "highest_NQR_line_MHz": 0.143}, "H4": {"Vzz_1e21_V_per_m2": 2.74, "asymmetry": 0.03, "isotope": "2H", "quadrupole_coupling_size_MHz": 0.189, "highest_NQR_line_MHz": 0.144}, "H5": {"Vzz_1e21_V_per_m2": 2.51, "asymmetry": 0.28, "isotope": "2H", "quadrupole_coupling_size_MHz": 0.174, "highest_NQR_line_MHz": 0.142}, "H6": {"Vzz_1e21_V_per_m2": 3.47, "asymmetry": 0.18, "isotope": "2H", "quadrupole_coupling_size_MHz": 0.24, "highest_NQR_line_MHz": 0.19}, "H7": {"Vzz_1e21_V_per_m2": 3.37, "asymmetry": 0.17, "isotope": "2H", "quadrupole_coupling_size_MHz": 0.233, "highest_NQR_line_MHz": 0.184}, "H8": {"Vzz_1e21_V_per_m2": 3.17, "asymmetry": 0.18, "isotope": "2H", "quadrupole_coupling_size_MHz": 0.219, "highest_NQR_line_MHz": 0.174}, "H9": {"Vzz_1e21_V_per_m2": 3.35, "asymmetry": 0.19, "isotope": "2H", "quadrupole_coupling_size_MHz": 0.231, "highest_NQR_line_MHz": 0.184}, "O1": {"Vzz_1e21_V_per_m2": 21.6, "asymmetry": 0.25, "isotope": "17O", "quadrupole_coupling_size_MHz": 13.4, "highest_NQR_line_MHz": 3.96}, "O2": {"Vzz_1e21_V_per_m2": 19.4, "asymmetry": 0.81, "isotope": "17O", "quadrupole_coupling_size_MHz": 12.0, "highest_NQR_line_MHz": 3.28}, "N1": {"Vzz_1e21_V_per_m2": -11.2, "asymmetry": 0.24, "isotope": "14N", "quadrupole_coupling_size_MHz": 5.56, "highest_NQR_line_MHz": 4.5}, "N2": {"Vzz_1e21_V_per_m2": -9.03, "asymmetry": 0.64, "isotope": "14N", "quadrupole_coupling_size_MHz": 4.46, "highest_NQR_line_MHz": 4.06}, "N3": {"Vzz_1e21_V_per_m2": 6.29, "asymmetry": 0.81, "isotope": "14N", "quadrupole_coupling_size_MHz": 3.11, "highest_NQR_line_MHz": 2.96}, "N4": {"Vzz_1e21_V_per_m2": -7.39, "asymmetry": 0.42, "isotope": "14N", "quadrupole_coupling_size_MHz": 3.65, "highest_NQR_line_MHz": 3.13}, "N5": {"Vzz_1e21_V_per_m2": 9.96, "asymmetry": 0.87, "isotope": "14N", "quadrupole_coupling_size_MHz": 4.92, "highest_NQR_line_MHz": 4.77}, "N6": {"Vzz_1e21_V_per_m2": -7.89, "asymmetry": 0.37, "isotope": "14N", "quadrupole_coupling_size_MHz": 3.9, "highest_NQR_line_MHz": 3.28}, "Cl": {"Vzz_1e21_V_per_m2": 1.58, "asymmetry": 0.89, "Vzz_axis": "at 21° to the line to its nearest atom, an H", "isotope": "35Cl", "quadrupole_coupling_size_MHz": 3.13, "highest_NQR_line_MHz": 1.76}}}, "ground_state": {"method": "r²SCAN+rVV10", "program": "dft", "energy_above_hull_meV_per_atom": 369, "magnetic_order": "none"}, "notes_on_the_results": {"notes": ["By Löwdin's projections, Cl's p orbital along the axis of Vzz holds 1.85 electrons, and the two across it 1.92 each on average. These counts move charge from anions to cations, so they compare only between sites with like neighbours, and to about 0.03 electron. In our tests an imbalance of under 0.2 electron followed the gradient poorly.", "Where the asymmetry is near 1, Vzz's sign and axis say little."]}, "run_times": {"this_property": ["r²SCAN+rVV10 single point with electric field gradients (46 atoms, 90 k-points): 25 s on 16 vCPUs (AMD EPYC).", "r²SCAN+rVV10 single point (46 atoms, 90 k-points): 31 s on 16 vCPUs (AMD EPYC).", "Together these used 15 vCPU-minutes."]}}